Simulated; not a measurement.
{"formula": "Ta3VW2", "space_group": "P4/mmm", "property": "plasma frequency and Fermi velocity", "method": {"name": "r²SCAN", "program": "The DFT code and BoltzTraP2 26.3.1", "known_error": "In our tests on 28 metals, its plasma frequencies missed the measured ones by 13% in the median and were mostly too high, most of all in the magnets Fe and FeSn, at 1.7 and 2.6 times the measured."}, "notes": ["BoltzTraP2 interpolated the bands from 1635 irreducible k-points. The sums over the Fermi surface are at 300 K, without spin–orbit coupling. The plasma frequency is Drude's, unscreened. All electrons are taken to have one mean free path λ, which isn't calculated. Correlations that make electrons heavier are left out.", "These are the figures of the magnetic order that is given, and can change much with that order.", "The remaining notes are on the crystal's structure and ground state.", "r²SCAN can give a metal moments that are too large, or that the real one lacks, and can choose the wrong order."], "structure": {"cell": {"a": 3.229, "c": 9.597}, "sites": [["Ta", "1a", 0, 0, 0], ["Ta", "2g", 0, 0, 0.3335], ["V", "1d", 0.5, 0.5, 0.5], ["W", "2h", 0.5, 0.5, 0.1697]], "relaxed_in": "r²SCAN", "starting_structure": "a calculated one from the Alexandria database"}, "values": {"plasma_frequency_eV": 4.73, "rms_fermi_velocity_1e5_m_per_s": 3.87, "resistivity_times_mean_free_path_1e-16_ohm_m2": 9.83, "lowest_plasma_frequency_eV": 3.6, "highest_plasma_frequency_eV": 5.2, "resistivity_times_mean_free_path_along_best_axis_1e-16_ohm_m2": 7.99, "resistivity_times_mean_free_path_along_worst_axis_1e-16_ohm_m2": 18.2}, "ground_state": {"method": "r²SCAN", "program": "dft", "energy_above_hull_meV_per_atom": 52, "magnetic_order": "antiferromagnetic"}, "notes_on_the_results": {"notes": ["The plasma frequency is 5.20 eV in the ab plane and 3.60 along c, with a root mean square of 4.73. On their own k-mesh, these sums have 0.96 states per eV and atom at the Fermi level.", "The resistivity times λ is 7.99 × 10⁻¹⁶ Ω m² in the ab plane and 18.2 along c, with a harmonic mean of 9.83."]}, "run_times": {"this_property": ["r²SCAN single point with band energies, 12 runs (12 atoms, 512 k-points, spin-polarised): from 21 s (bands at 48 k-points) to 57 s (bands at 319 k-points) on 16 vCPUs, summing to 9.0 min.", "BoltzTraP2, band interpolation and Boltzmann transport, 5 runs (12 atoms, 26 bands): from 8 s (264 irreducible k-points) to 33 s (1,635 irreducible k-points) on 4 vCPUs (AMD EPYC), summing to 75 s.", "Together these used 2.5 vCPU-hours."]}}